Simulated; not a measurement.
{"formula": "NaVO3", "space_group": "C2/c", "property": "relaxed structure and ground state", "method": {"name": "r²SCAN", "program": "VASP 6.6.1", "in_general": "The crystal is relaxed with density functional theory in VASP, a plane-wave PAW code, using r²SCAN, a meta-GGA functional, with spin. DFT starts from a learned potential's guess (PET-MAD or PET-OMat) where that lies near the starting structure, and from the starting structure too where the guess goes far. A few collinear magnetic orders are tried wherever a moment survives, and the relaxation keeps the starting symmetry unless such an order lowers it. All this is at 0 K, for perfectly ordered crystals, without zero-point energy, spin–orbit coupling, a Hubbard U or long-range dispersion forces. VASP gives the energies, forces and stresses, and our own optimiser moves the atoms and the cell, with the stress corrected for the finite cutoff.", "caveats": ["It was published in Cc, but has C2/c within 0.1 Å."]}, "values": {"volume_Å3_per_atom": 13.76, "density_g_per_cm3": 2.94, "formation_energy_eV_per_atom": -2.519, "cohesive_energy_eV_per_atom": 5.35, "band_gap_eV": 3.6, "least_direct_gap_eV": 3.63, "magnetic_order": "none"}, "structure": {"cell": {"a": 10.615, "b": 9.38, "c": 5.872, "beta": 109.68}, "sites": [["Na", "4e", 0, 0.0865, 0.25], ["Na", "4e", 0, 0.7141, 0.25], ["V", "8f", 0.2083, 0.4096, 0.2329], ["O", "8f", 0.127, 0.1015, 0.6656], ["O", "8f", 0.143, 0.2503, 0.1738], ["O", "8f", 0.148, 0.4971, 0.4495]], "relaxed_in": "r²SCAN", "starting_structure": "a measured one from the Crystallography Open Database", "before_relaxation": {"space_group": "Cc", "cell": {"a": 10.494, "b": 9.434, "c": 5.863, "beta": 108.8}, "sites": [["Na", "4a", 0, 0.088, 0], ["Na", "4a", 0, 0.295, 0.5], ["V", "4a", 0.2076, 0.4102, 0.9887], ["V", "4a", 0.2925, 0.0897, 0.5109], ["O", "4a", 0.127, 0.099, 0.414], ["O", "4a", 0.143, 0.252, 0.933], ["O", "4a", 0.147, 0.494, 0.213], ["O", "4a", 0.352, 0.008, 0.292], ["O", "4a", 0.356, 0.247, 0.574], ["O", "4a", 0.373, 0.399, 0.085]]}}, "measured": ["Measured at an unlisted temperature, in space group Cc: a = 10.494 Å, b = 9.434 Å, c = 5.863 Å and β = 108.80° (Ferroelectrics 9, 49, 1975; COD 1536810). The relaxed volume is 0.2% larger. The relaxed crystal is more symmetric than the measured one: its cell's shape differs by strains of up to 1.3%, and its atoms are displaced by up to 0.09 Å."], "notes_on_the_results": {"notes": ["Relaxed NaVO₃: space group C2/c, 20 atoms in the primitive cell, 13.76 Å³ per atom, 2.94 g/cm³", "The crystal began in space group Cc with 20 atoms in the primitive cell, and ended within 0.03 Å of this higher symmetry.", "Neighbours: Na1 has 6 O (2 at 2.31, 2 at 2.36 and 2 at 2.37 Å) [NaO₆ octahedron, angles 84 to 96°]. Na2 has 6 O (2 at 2.35, 2 at 2.46 and 2 at 2.60 Å). V has 4 O (1 at 1.63, 1 at 1.65 and 2 at 1.80 Å) [VO₄ tetrahedron, uneven bonds, angles 105 to 112°]. O1 has 1 V at 1.65 Å and 3 Na (1 at 2.35, 1 at 2.36 and 1 at 2.37 Å). O2 has 1 V at 1.63 Å and 2 Na at 2.31 and 2.46 Å. O3 has 2 V at 1.80 Å (141° apart) and 1 Na at 2.60 Å. The shortest Na–V distance is 3.17 Å, Na–Na 3.35 Å and V–V 3.39 Å.", "DFT ends in this structure both from the starting structure and from a learned potential's guess.", "Formation energy: −2.519 eV per atom, from bcc Na (space group Im-3m), bcc V (space group Im-3m) and O₂ molecules.", "Cohesive energy: 5.35 eV per atom, from free atoms. The elements' own are Na 1.08, V 4.65, O 2.81.", "Magnetism: no moments survive from a start with parallel spins.", "Band gap (r²SCAN): 3.60 eV, indirect, from Γ to a point near k = (0.6, 0, −0.18). The least direct gap is 3.63 eV, at a point near k = (0.17, 0, −0.22). Here k is in the reciprocal axes of the conventional cell."]}, "run_times": {"this_calculation": ["VASP, r²SCAN single point, 2 runs (20 atoms, 18 k-points, spin-polarised, light settings): 6.7 to 8.9 min each on 4 vCPUs (AMD EPYC).", "The learned potential PET-OMat, finite-difference Hessian to precondition DFT's relaxation, 3 runs (20 atoms): 12 to 13 s each on 4 vCPUs (AMD EPYC), summing to 37 s.", "VASP, r²SCAN relaxation, 3 runs (20 atoms): from 7.4 min (75 k-points, 3 steps) to 20 min (18 k-points, 8 steps) on 16 vCPUs (AMD EPYC), summing to 43 min.", "VASP, r²SCAN single point with band energies (20 atoms, 36 k-points, bands at 146 k-points): 13 min on 16 vCPUs (AMD EPYC).", "Together these used 16 vCPU-hours."]}}